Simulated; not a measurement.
{"material": "amorphous Ga₀.₅Mg₀.₅O₀.₉₁N₀.₂₃ on 4H-SiC", "family": "amorphous insulators on GaN and silicon carbide", "design": {"channel": "4H-SiC", "host": "Ga", "guest": "Mg", "share": 0.5, "nitrogen": 0.2}, "what": "one periodic stack of amorphous Ga₀.₅Mg₀.₅O₀.₉₁N₀.₂₃ and 4H-SiC(0001), with two interfaces", "formula": "Ga29Mg29C120H24N15O62Si120", "method": "Quenched from the melt with the learned potential PET-MAD, and partly relaxed in r²SCAN with the channel's inner planes held. The barriers use this stack's line-up, HSE06 edges for the channel, and dielectric-dependent PBE0 edges for the vibrating glass. The channel is two mirrored halves, whose backs are capped with hydrogen and face each other across a gap.", "check_against_measurements": {"summary": "Barriers for holes were compared with 18 photoemission values from three groups, mostly of simple oxides on GaN. A change of insulator within one group's values was 0.63 eV off, against 1.03 eV for predicting no change, but among the metal oxides alone it was hardly better than predicting no change. Barriers for electrons failed the same check (1.6 eV off, no better than no change), and oxynitrides, the interface's own dipole and the other properties are unchecked.", "properties": {"barrier for holes": {"bar": "missed, with an error in a change of 0.63 eV, where 0.5 was allowed and predicting no change gives 1.03", "least_change_taken_as_resolved": "0.65 eV"}}, "failed": {"barrier for electrons": "an error in a change of 1.63 eV, against a bar of 0.50 and 1.60 for predicting no change"}}, "known_limit": "Against 12 measured cases on GaN and SiC, ten of this method's conduction edges were within about 0.8 eV, as often high as low. MgO's was about 3 eV too low, and that of an oxide of Al and Ti 1.5 eV too high. So a change in the barrier for electrons between insulators was no better than predicting none.", "caveats": ["By our own rule, a cell is partly crystallised if its cations' strongest Bragg peak is over half a perfect crystal's. Glassy ones have 0.15 to 0.4 of it, and some lie between.", "The hybrid's gaps of these glasses can miss those of real films by about 2 eV either way. Silica's is 9.9 eV against a measured 8.9 (Afanas'ev and Stesmans, 2000), and MgO's barriers on GaN are 2.3 eV for holes and 0.1 for electrons, against a measured 1.2 and 2.8 (Supardan and colleagues, 2019)."], "why_null": "On GaN, this method put the conduction edge about 3 eV too low for MgO, and 1.5 eV too high for an oxide of Al and Ti, so it gives no barrier for electrons for insulators like those.", "quench_ps": 13.8, "partly_crystallised": false, "strongest_bragg_peak_of_the_cations": 0.288, "barriers_ev": {"electrons": null, "holes": 0.807}, "r2scan_gap_at_one_k_point_ev": 2.476, "largest_force_left_ev_angstrom": 0.063, "structure_from_learned_potential": {"lattice_angstrom": [[9.228, 5.328, 0.0], [-9.228, 5.328, 0.0], [0.0, 0.0, 45.895]], "sites_fractional": [["Si", 0.9986, 0.4987, 0.597], ["Si", 0.1672, 0.8352, 0.5977], ["Si", 0.9984, 0.0022, 0.5974], ["Si", 0.1709, 0.3356, 0.5966], ["Si", 0.3314, 0.6636, 0.5967], ["Si", 0.3317, 0.1668, 0.5968], ["Si", 0.5051, 0.5016, 0.599], ["Si", 0.6636, 0.8339, 0.5977], ["Si", 0.4969, 0.0019, 0.5974], ["Si", 0.6679, 0.3335, 0.5958], ["Si", 0.8356, 0.6721, 0.5967], ["Si", 0.8305, 0.1652, 0.5947], ["C", 0.1652, 0.6663, 0.584], ["C", 0.3313, 0.0009, 0.5831], ["C", 0.1658, 0.1674, 0.5834], ["C", 0.3368, 0.5004, 0.5839], ["C", 0.4974, 0.8335, 0.5839], ["C", 0.4995, 0.3332, 0.5837], ["C", 0.6677, 0.6691, 0.5838], ["C", 0.8315, 0.9987, 0.5833], ["C", 0.6652, 0.1659, 0.5825], ["C", 0.8349, 0.5033, 0.5833], ["C", 0.0017, 0.8372, 0.5839], ["C", 0.0013, 0.3338, 0.5835], ["Si", 0.1663, 0.6668, 0.5424], ["Si", 0.3329, 0.0002, 0.5422], ["Si", 0.1665, 0.1666, 0.5421], ["Si", 0.3343, 0.5, 0.5424], ["Si", 0.4995, 0.8334, 0.5425], ["Si", 0.4997, 0.3333, 0.5424], ["Si", 0.6666, 0.6669, 0.5425], ["Si", 0.8329, 0.9992, 0.542], ["Si", 0.6658, 0.1662, 0.5418], ["Si", 0.8337, 0.5008, 0.5421], ["Si", 0.0004, 0.8342, 0.5424], ["Si", 0.0004, 0.3337, 0.542], ["C", 0.1667, 0.5, 0.5287], ["C", 0.3333, 0.8333, 0.5287], ["C", 0.1667, 1.0, 0.5287], ["C", 0.3333, 0.3333, 0.5287], ["C", 0.5, 0.6667, 0.5287], ["C", 0.5, 0.1667, 0.5287], ["C", 0.6667, 0.5, 0.5287], ["C", 0.8333, 0.8333, 0.5287], ["C", 0.6667, 1.0, 0.5287], ["C", 0.8333, 0.3333, 0.5287], ["C", 0.0, 0.6667, 0.5287], ["C", 0.0, 0.1667, 0.5287], ["Si", 0.1667, 0.5, 0.4874], ["Si", 0.3333, 0.8333, 0.4874], ["Si", 0.1667, 1.0, 0.4874], ["Si", 0.3333, 0.3333, 0.4874], ["Si", 0.5, 0.6667, 0.4874], ["Si", 0.5, 0.1667, 0.4874], ["Si", 0.6667, 0.5, 0.4874], ["Si", 0.8333, 0.8333, 0.4874], ["Si", 0.6667, 1.0, 0.4874], ["Si", 0.8333, 0.3333, 0.4874], ["Si", 0.0, 0.6667, 0.4874], ["Si", 0.0, 0.1667, 0.4874], ["C", 0.1667, 0.6667, 0.4736], ["C", 0.3333, 0.0, 0.4736], ["C", 0.1667, 0.1667, 0.4736], ["C", 0.3333, 0.5, 0.4736], ["C", 0.5, 0.8333, 0.4736], ["C", 0.5, 0.3333, 0.4736], ["C", 0.6667, 0.6667, 0.4736], ["C", 0.8333, 0.0, 0.4736], ["C", 0.6667, 0.1667, 0.4736], ["C", 0.8333, 0.5, 0.4736], ["C", 0.0, 0.8333, 0.4736], ["C", 0.0, 0.3333, 0.4736], ["Si", 0.1667, 0.6667, 0.4325], ["Si", 0.3333, 0.0, 0.4325], ["Si", 0.1667, 0.1667, 0.4325], ["Si", 0.3333, 0.5, 0.4325], ["Si", 0.5, 0.8333, 0.4325], ["Si", 0.5, 0.3333, 0.4325], ["Si", 0.6667, 0.6667, 0.4325], ["Si", 0.8333, 0.0, 0.4325], ["Si", 0.6667, 0.1667, 0.4325], ["Si", 0.8333, 0.5, 0.4325], ["Si", 0.0, 0.8333, 0.4325], ["Si", 0.0, 0.3333, 0.4325], ["C", 1.0, 0.5, 0.4189], ["C", 0.1667, 0.8333, 0.4189], ["C", 0.0, 0.0, 0.4189], ["C", 0.1667, 0.3333, 0.4189], ["C", 0.3333, 0.6667, 0.4189], ["C", 0.3333, 0.1667, 0.4189], ["C", 0.5, 0.5, 0.4189], ["C", 0.6667, 0.8333, 0.4189], ["C", 0.5, 1.0, 0.4189], ["C", 0.6667, 0.3333, 0.4189], ["C", 0.8333, 0.6667, 0.4189], ["C", 0.8333, 0.1667, 0.4189], ["Si", 1.0, 0.5, 0.3777], ["Si", 0.1667, 0.8333, 0.3777], ["Si", 0.0, 0.0, 0.3777], ["Si", 0.1667, 0.3333, 0.3777], ["Si", 0.3333, 0.6667, 0.3777], ["Si", 0.3333, 0.1667, 0.3777], ["Si", 0.5, 0.5, 0.3777], ["Si", 0.6667, 0.8333, 0.3777], ["Si", 0.5, 1.0, 0.3777], ["Si", 0.6667, 0.3333, 0.3777], ["Si", 0.8333, 0.6667, 0.3777], ["Si", 0.8333, 0.1667, 0.3777], ["C", 0.1667, 0.6667, 0.3639], ["C", 0.3333, 0.0, 0.3639], ["C", 0.1667, 0.1667, 0.3639], ["C", 0.3333, 0.5, 0.3639], ["C", 0.5, 0.8333, 0.3639], ["C", 0.5, 0.3333, 0.3639], ["C", 0.6667, 0.6667, 0.3639], ["C", 0.8333, 0.0, 0.3639], ["C", 0.6667, 0.1667, 0.3639], ["C", 0.8333, 0.5, 0.3639], ["C", 0.0, 0.8333, 0.3639], ["C", 0.0, 0.3333, 0.3639], ["H", 0.1667, 0.6667, 0.3406], ["H", 0.3333, 0.0, 0.3406], ["H", 0.1667, 0.1667, 0.3406], ["H", 0.3333, 0.5, 0.3406], ["H", 0.5, 0.8333, 0.3406], ["H", 0.5, 0.3333, 0.3406], ["H", 0.6667, 0.6667, 0.3406], ["H", 0.8333, 0.0, 0.3406], ["H", 0.6667, 0.1667, 0.3406], ["H", 0.8333, 0.5, 0.3406], ["H", 0.0, 0.8333, 0.3406], ["H", 0.0, 0.3333, 0.3406], ["Si", 0.0005, 0.501, 0.9999], ["Si", 0.1643, 0.8338, 0.9992], ["Si", 0.0033, 0.0026, 0.0002], ["Si", 0.1703, 0.337, 0.0011], ["Si", 0.336, 0.6706, 0.0004], ["Si", 0.3349, 0.167, 0.0001], ["Si", 0.5024, 0.5035, 0.0], ["Si", 0.67, 0.84, 0.9989], ["Si", 0.5009, 0.0044, 0.0011], ["Si", 0.6654, 0.3356, 0.9986], ["Si", 0.8342, 0.6721, 0.9982], ["Si", 0.8357, 0.1692, 0.9999], ["C", 0.1665, 0.668, 0.0133], ["C", 0.3321, 0.0, 0.0139], ["C", 0.1694, 0.1694, 0.0137], ["C", 0.3363, 0.5036, 0.0141], ["C", 0.5024, 0.8372, 0.0135], ["C", 0.501, 0.3352, 0.0133], ["C", 0.6681, 0.6712, 0.0131], ["C", 0.8363, 0.0036, 0.0135], ["C", 0.6694, 0.1716, 0.0133], ["C", 0.833, 0.5023, 0.0121], ["C", 0.0001, 0.8348, 0.0136], ["C", 0.0016, 0.3355, 0.0139], ["Si", 0.1664, 0.6669, 0.0547], ["Si", 0.3326, 0.9997, 0.0549], ["Si", 0.1671, 0.1669, 0.0549], ["Si", 0.3341, 0.5008, 0.0551], ["Si", 0.5005, 0.8337, 0.0548], ["Si", 0.5004, 0.3336, 0.0547], ["Si", 0.6672, 0.6678, 0.0544], ["Si", 0.8338, 0.0004, 0.0547], ["Si", 0.6674, 0.1679, 0.0547], ["Si", 0.8331, 0.5005, 0.0542], ["Si", 0.9997, 0.8334, 0.0547], ["Si", 0.0002, 0.3336, 0.055], ["C", 0.1667, 0.5, 0.0685], ["C", 0.3333, 0.8333, 0.0685], ["C", 0.1667, 1.0, 0.0685], ["C", 0.3333, 0.3333, 0.0685], ["C", 0.5, 0.6667, 0.0685], ["C", 0.5, 0.1667, 0.0685], ["C", 0.6667, 0.5, 0.0685], ["C", 0.8333, 0.8333, 0.0685], ["C", 0.6667, 1.0, 0.0685], ["C", 0.8333, 0.3333, 0.0685], ["C", 0.0, 0.6667, 0.0685], ["C", 0.0, 0.1667, 0.0685], ["Si", 0.1667, 0.5, 0.1097], ["Si", 0.3333, 0.8333, 0.1097], ["Si", 0.1667, 1.0, 0.1097], ["Si", 0.3333, 0.3333, 0.1097], ["Si", 0.5, 0.6667, 0.1097], ["Si", 0.5, 0.1667, 0.1097], ["Si", 0.6667, 0.5, 0.1097], ["Si", 0.8333, 0.8333, 0.1097], ["Si", 0.6667, 1.0, 0.1097], ["Si", 0.8333, 0.3333, 0.1097], ["Si", 0.0, 0.6667, 0.1097], ["Si", 0.0, 0.1667, 0.1097], ["C", 0.1667, 0.6667, 0.1235], ["C", 0.3333, 0.0, 0.1235], ["C", 0.1667, 0.1667, 0.1235], ["C", 0.3333, 0.5, 0.1235], ["C", 0.5, 0.8333, 0.1235], ["C", 0.5, 0.3333, 0.1235], ["C", 0.6667, 0.6667, 0.1235], ["C", 0.8333, 0.0, 0.1235], ["C", 0.6667, 0.1667, 0.1235], ["C", 0.8333, 0.5, 0.1235], ["C", 0.0, 0.8333, 0.1235], ["C", 0.0, 0.3333, 0.1235], ["Si", 0.1667, 0.6667, 0.1646], ["Si", 0.3333, 0.0, 0.1646], ["Si", 0.1667, 0.1667, 0.1646], ["Si", 0.3333, 0.5, 0.1646], ["Si", 0.5, 0.8333, 0.1646], ["Si", 0.5, 0.3333, 0.1646], ["Si", 0.6667, 0.6667, 0.1646], ["Si", 0.8333, 0.0, 0.1646], ["Si", 0.6667, 0.1667, 0.1646], ["Si", 0.8333, 0.5, 0.1646], ["Si", 0.0, 0.8333, 0.1646], ["Si", 0.0, 0.3333, 0.1646], ["C", 1.0, 0.5, 0.1782], ["C", 0.1667, 0.8333, 0.1782], ["C", 0.0, 0.0, 0.1782], ["C", 0.1667, 0.3333, 0.1782], ["C", 0.3333, 0.6667, 0.1782], ["C", 0.3333, 0.1667, 0.1782], ["C", 0.5, 0.5, 0.1782], ["C", 0.6667, 0.8333, 0.1782], ["C", 0.5, 1.0, 0.1782], ["C", 0.6667, 0.3333, 0.1782], ["C", 0.8333, 0.6667, 0.1782], ["C", 0.8333, 0.1667, 0.1782], ["Si", 1.0, 0.5, 0.2194], ["Si", 0.1667, 0.8333, 0.2194], ["Si", 0.0, 0.0, 0.2194], ["Si", 0.1667, 0.3333, 0.2194], ["Si", 0.3333, 0.6667, 0.2194], ["Si", 0.3333, 0.1667, 0.2194], ["Si", 0.5, 0.5, 0.2194], ["Si", 0.6667, 0.8333, 0.2194], ["Si", 0.5, 1.0, 0.2194], ["Si", 0.6667, 0.3333, 0.2194], ["Si", 0.8333, 0.6667, 0.2194], ["Si", 0.8333, 0.1667, 0.2194], ["C", 0.1667, 0.6667, 0.2332], ["C", 0.3333, 0.0, 0.2332], ["C", 0.1667, 0.1667, 0.2332], ["C", 0.3333, 0.5, 0.2332], ["C", 0.5, 0.8333, 0.2332], ["C", 0.5, 0.3333, 0.2332], ["C", 0.6667, 0.6667, 0.2332], ["C", 0.8333, 0.0, 0.2332], ["C", 0.6667, 0.1667, 0.2332], ["C", 0.8333, 0.5, 0.2332], ["C", 0.0, 0.8333, 0.2332], ["C", 0.0, 0.3333, 0.2332], ["H", 0.1667, 0.6667, 0.2565], ["H", 0.3333, 0.0, 0.2565], ["H", 0.1667, 0.1667, 0.2565], ["H", 0.3333, 0.5, 0.2565], ["H", 0.5, 0.8333, 0.2565], ["H", 0.5, 0.3333, 0.2565], ["H", 0.6667, 0.6667, 0.2565], ["H", 0.8333, 0.0, 0.2565], ["H", 0.6667, 0.1667, 0.2565], ["H", 0.8333, 0.5, 0.2565], ["H", 0.0, 0.8333, 0.2565], ["H", 0.0, 0.3333, 0.2565], ["Ga", 0.8414, 0.0829, 0.8385], ["Mg", 0.3225, 0.1088, 0.7125], ["O", 0.6726, 0.9944, 0.909], ["Mg", 0.4956, 0.6604, 0.6606], ["Mg", 0.4169, 0.8048, 0.7796], ["Mg", 0.6623, 0.6747, 0.9405], ["Ga", 0.1503, 0.5175, 0.7705], ["Ga", 0.0226, 0.025, 0.8939], ["O", 0.6361, 0.2826, 0.7506], ["Ga", 0.1777, 0.5064, 0.948], ["Ga", 0.5927, 0.7501, 0.8326], ["O", 0.3506, 0.3191, 0.8545], ["Ga", 0.6527, 0.8449, 0.7156], ["Ga", 0.1557, 0.9925, 0.6528], ["Mg", 0.9995, 0.655, 0.6569], ["O", 0.2403, 0.662, 0.7992], ["O", 0.8713, 0.3545, 0.8996], ["O", 0.8899, 0.3628, 0.7234], ["O", 0.4234, 0.9905, 0.7822], ["O", 0.3377, 0.1644, 0.9642], ["O", 0.0227, 0.1279, 0.7384], ["Mg", 0.8168, 0.8525, 0.6592], ["Mg", 0.7316, 0.5736, 0.8211], ["Ga", 0.9997, 0.1761, 0.6496], ["Ga", 0.3318, 0.823, 0.6514], ["O", 0.7884, 0.9881, 0.689], ["O", 0.8899, 0.0329, 0.8047], ["O", 0.6604, 0.8379, 0.6336], ["Ga", 0.8581, 0.0193, 0.9432], ["O", 0.595, 0.8082, 0.7945], ["Mg", 0.3688, 0.1795, 0.8804], ["O", 0.842, 0.6798, 0.6332], ["Mg", 0.2755, 0.0476, 0.784], ["N", 0.6888, 0.6809, 0.8547], ["Mg", 0.2029, 0.2035, 0.9408], ["N", 0.1665, 0.8345, 0.6358], ["O", 0.8331, 0.6814, 0.9628], ["O", 0.3307, 0.1981, 0.7503], ["Ga", 0.2585, 0.6499, 0.8384], ["O", 0.1792, 0.3472, 0.9652], ["Ga", 0.1817, 0.2394, 0.7604], ["O", 0.0941, 0.907, 0.7681], ["O", 0.7734, 0.8397, 0.7468], ["O", 0.8985, 0.6005, 0.798], ["O", 0.3995, 0.5959, 0.8386], ["Ga", 0.3858, 0.5354, 0.7251], ["Ga", 0.5374, 0.3801, 0.9387], ["O", 0.2276, 0.0175, 0.8499], ["O", 0.5434, 0.153, 0.8791], ["Mg", 0.6414, 0.9911, 0.6614], ["O", 0.0105, 0.011, 0.9643], ["Ga", 0.3409, 0.6945, 0.9], ["N", 0.6767, 0.3351, 0.6328], ["Mg", 0.5183, 0.3665, 0.762], ["O", 0.174, 0.3338, 0.6332], ["Ga", 0.5374, 0.0695, 0.7504], ["O", 0.5067, 0.6813, 0.9051], ["O", 0.4123, 0.9941, 0.7195], ["Mg", 0.3228, 0.9878, 0.9432], ["O", 0.5666, 0.5205, 0.733], ["O", 0.6819, 0.1823, 0.6786], ["Mg", 0.4841, 0.5031, 0.8823], ["O", 0.2335, 0.2124, 0.8009], ["O", 0.1339, 0.6548, 0.7474], ["Mg", 0.8001, 0.6177, 0.8806], ["O", 0.512, 0.5043, 0.9643], ["O", 0.0025, 0.4881, 0.9635], ["O", 0.3223, 0.163, 0.6336], ["N", 0.013, 0.7119, 0.8937], ["Ga", 0.73, 0.2911, 0.869], ["O", 0.3931, 0.8754, 0.9186], ["N", 0.4721, 0.7365, 0.7365], ["O", 0.3359, 0.4862, 0.6857], ["Ga", 0.8322, 0.323, 0.6551], ["Mg", 0.3279, 0.784, 0.7137], ["O", 0.0183, 0.1628, 0.9194], ["Mg", 0.1715, 0.4943, 0.6644], ["O", 0.6513, 0.9336, 0.853], ["Ga", 0.7699, 0.9721, 0.7746], ["O", 0.4644, 0.255, 0.684], ["Ga", 0.173, 0.1543, 0.8387], ["N", 0.3286, 0.8064, 0.866], ["Ga", 0.5242, 0.9691, 0.8798], ["Ga", 0.5225, 0.1744, 0.6545], ["O", 0.9157, 0.6973, 0.7306], ["Ga", 0.8196, 0.2879, 0.7598], ["Mg", 0.3828, 0.4234, 0.8169], ["O", 0.5632, 0.5038, 0.7944], ["Mg", 0.9198, 0.4487, 0.8222], ["Mg", 0.9953, 0.57, 0.7147], ["N", 0.7248, 0.0857, 0.7505], ["O", 0.4978, 0.0113, 0.9656], ["Mg", 0.5958, 0.6649, 0.7663], ["O", 0.8365, 0.1699, 0.9637], ["N", 0.4886, 0.003, 0.6345], ["N", 0.1746, 0.5137, 0.9077], ["N", 0.6787, 0.8568, 0.9611], ["Ga", 0.1799, 0.8621, 0.8754], ["O", 0.6551, 0.5237, 0.9117], ["O", 0.077, 0.5074, 0.852], ["Mg", 0.8279, 0.3278, 0.9424], ["O", 0.9896, 0.2997, 0.6758], ["Mg", 0.3616, 0.3428, 0.6609], ["O", 0.3825, 0.3057, 0.9138], ["O", 0.9683, 0.3831, 0.7853], ["O", 0.994, 0.4893, 0.6336], ["O", 0.4603, 0.817, 0.6782], ["Mg", 0.6834, 0.3163, 0.7076], ["Ga", 0.0125, 0.7134, 0.7688], ["N", 0.9977, 0.0083, 0.6359], ["N", 0.0131, 0.1271, 0.861], ["Mg", 0.9966, 0.7989, 0.9358], ["Mg", 0.99, 0.9267, 0.7345], ["O", 0.3339, 0.6671, 0.9647], ["O", 0.1858, 0.0071, 0.9077], ["O", 0.6619, 0.3349, 0.9616], ["O", 0.1572, 0.8364, 0.9637], ["N", 0.5165, 0.505, 0.6361], ["O", 0.862, 0.8701, 0.9128], ["O", 0.8131, 0.2384, 0.8399], ["O", 0.8312, 0.1638, 0.631], ["O", 0.7719, 0.4619, 0.8515], ["Mg", 0.0376, 0.3033, 0.8878], ["Ga", 0.739, 0.6102, 0.7113], ["Mg", 0.6942, 0.8329, 0.8869], ["Mg", 0.895, 0.1749, 0.7137], ["N", 0.2662, 0.4414, 0.758], ["Ga", 0.5501, 0.9019, 0.9418], ["Ga", 0.0314, 0.5496, 0.8897], ["O", 0.6766, 0.712, 0.6877], ["O", 0.3219, 0.6538, 0.6328], ["Ga", 0.6807, 0.5014, 0.6509], ["N", 0.7983, 0.5128, 0.6832], ["O", 0.1527, 0.6568, 0.6839], ["O", 0.1372, 0.0015, 0.6917]]}, "structure_after_r2scan": {"lattice_angstrom": [[9.228, 5.328, 0.0], [-9.228, 5.328, 0.0], [0.0, 0.0, 45.895]], "sites_fractional": [["Si", 0.997, 0.4962, 0.5972], ["Si", 0.1658, 0.8326, 0.598], ["Si", 0.9966, 0.9999, 0.5975], ["Si", 0.169, 0.3334, 0.5968], ["Si", 0.3301, 0.6613, 0.5968], ["Si", 0.33, 0.1646, 0.5969], ["Si", 0.5034, 0.4991, 0.5993], ["Si", 0.6621, 0.8316, 0.5979], ["Si", 0.4956, 0.9996, 0.5976], ["Si", 0.6661, 0.3309, 0.596], ["Si", 0.8342, 0.6697, 0.5969], ["Si", 0.8288, 0.1632, 0.5949], ["C", 0.164, 0.6642, 0.5841], ["C", 0.3301, 0.9989, 0.5832], ["C", 0.1643, 0.1655, 0.5835], ["C", 0.3352, 0.4984, 0.584], ["C", 0.4961, 0.8314, 0.584], ["C", 0.498, 0.331, 0.5837], ["C", 0.6665, 0.6671, 0.5839], ["C", 0.83, 0.9971, 0.5834], ["C", 0.664, 0.164, 0.5826], ["C", 0.8334, 0.5011, 0.5835], ["C", 0.0004, 0.8348, 0.5841], ["C", 0.9997, 0.3317, 0.5836], ["Si", 0.166, 0.6664, 0.5425], ["Si", 0.3327, 0.9998, 0.5423], ["Si", 0.1662, 0.1663, 0.5423], ["Si", 0.3342, 0.4996, 0.5426], ["Si", 0.4993, 0.833, 0.5426], ["Si", 0.4993, 0.3329, 0.5425], ["Si", 0.6664, 0.6666, 0.5427], ["Si", 0.8326, 0.9989, 0.5422], ["Si", 0.6656, 0.1657, 0.5419], ["Si", 0.8335, 0.5005, 0.5423], ["Si", 0.0003, 0.8339, 0.5425], ["Si", 0.0003, 0.3334, 0.5422], ["C", 0.1667, 0.5, 0.5287], ["C", 0.3333, 0.8333, 0.5287], ["C", 0.1667, 1.0, 0.5287], ["C", 0.3333, 0.3333, 0.5287], ["C", 0.5, 0.6667, 0.5287], ["C", 0.5, 0.1667, 0.5287], ["C", 0.6667, 0.5, 0.5287], ["C", 0.8333, 0.8333, 0.5287], ["C", 0.6667, 1.0, 0.5287], ["C", 0.8333, 0.3333, 0.5287], ["C", 0.0, 0.6667, 0.5287], ["C", 0.0, 0.1667, 0.5287], ["Si", 0.1667, 0.5, 0.4874], ["Si", 0.3333, 0.8333, 0.4874], ["Si", 0.1667, 1.0, 0.4874], ["Si", 0.3333, 0.3333, 0.4874], ["Si", 0.5, 0.6667, 0.4874], ["Si", 0.5, 0.1667, 0.4874], ["Si", 0.6667, 0.5, 0.4874], ["Si", 0.8333, 0.8333, 0.4874], ["Si", 0.6667, 1.0, 0.4874], ["Si", 0.8333, 0.3333, 0.4874], ["Si", 0.0, 0.6667, 0.4874], ["Si", 0.0, 0.1667, 0.4874], ["C", 0.1667, 0.6667, 0.4736], ["C", 0.3333, 0.0, 0.4736], ["C", 0.1667, 0.1667, 0.4736], ["C", 0.3333, 0.5, 0.4736], ["C", 0.5, 0.8333, 0.4736], ["C", 0.5, 0.3333, 0.4736], ["C", 0.6667, 0.6667, 0.4736], ["C", 0.8333, 0.0, 0.4736], ["C", 0.6667, 0.1667, 0.4736], ["C", 0.8333, 0.5, 0.4736], ["C", 0.0, 0.8333, 0.4736], ["C", 0.0, 0.3333, 0.4736], ["Si", 0.1667, 0.6667, 0.4325], ["Si", 0.3333, 0.0, 0.4325], ["Si", 0.1667, 0.1667, 0.4325], ["Si", 0.3333, 0.5, 0.4325], ["Si", 0.5, 0.8333, 0.4325], ["Si", 0.5, 0.3333, 0.4325], ["Si", 0.6667, 0.6667, 0.4325], ["Si", 0.8333, 0.0, 0.4325], ["Si", 0.6667, 0.1667, 0.4325], ["Si", 0.8333, 0.5, 0.4325], ["Si", 0.0, 0.8333, 0.4325], ["Si", 0.0, 0.3333, 0.4325], ["C", 1.0, 0.5, 0.4189], ["C", 0.1667, 0.8333, 0.4189], ["C", 0.0, 0.0, 0.4189], ["C", 0.1667, 0.3333, 0.4189], ["C", 0.3333, 0.6667, 0.4189], ["C", 0.3333, 0.1667, 0.4189], ["C", 0.5, 0.5, 0.4189], ["C", 0.6667, 0.8333, 0.4189], ["C", 0.5, 1.0, 0.4189], ["C", 0.6667, 0.3333, 0.4189], ["C", 0.8333, 0.6667, 0.4189], ["C", 0.8333, 0.1667, 0.4189], ["Si", 1.0, 0.5, 0.3777], ["Si", 0.1667, 0.8333, 0.3777], ["Si", 0.0, 0.0, 0.3777], ["Si", 0.1667, 0.3333, 0.3777], ["Si", 0.3333, 0.6667, 0.3777], ["Si", 0.3333, 0.1667, 0.3777], ["Si", 0.5, 0.5, 0.3777], ["Si", 0.6667, 0.8333, 0.3777], ["Si", 0.5, 1.0, 0.3777], ["Si", 0.6667, 0.3333, 0.3777], ["Si", 0.8333, 0.6667, 0.3777], ["Si", 0.8333, 0.1667, 0.3777], ["C", 0.1667, 0.6667, 0.3639], ["C", 0.3333, 0.0, 0.3639], ["C", 0.1667, 0.1667, 0.3639], ["C", 0.3333, 0.5, 0.3639], ["C", 0.5, 0.8333, 0.3639], ["C", 0.5, 0.3333, 0.3639], ["C", 0.6667, 0.6667, 0.3639], ["C", 0.8333, 0.0, 0.3639], ["C", 0.6667, 0.1667, 0.3639], ["C", 0.8333, 0.5, 0.3639], ["C", 0.0, 0.8333, 0.3639], ["C", 0.0, 0.3333, 0.3639], ["H", 0.1667, 0.6667, 0.3406], ["H", 0.3333, 0.0, 0.3406], ["H", 0.1667, 0.1667, 0.3406], ["H", 0.3333, 0.5, 0.3406], ["H", 0.5, 0.8333, 0.3406], ["H", 0.5, 0.3333, 0.3406], ["H", 0.6667, 0.6667, 0.3406], ["H", 0.8333, 0.0, 0.3406], ["H", 0.6667, 0.1667, 0.3406], ["H", 0.8333, 0.5, 0.3406], ["H", 0.0, 0.8333, 0.3406], ["H", 0.0, 0.3333, 0.3406], ["Si", 0.0001, 0.4988, 1.0], ["Si", 0.1641, 0.832, 0.9994], ["Si", 0.0031, 0.0007, 0.0004], ["Si", 0.1699, 0.3348, 0.0012], ["Si", 0.335, 0.6681, 0.0005], ["Si", 0.3352, 0.1656, 0.0001], ["Si", 0.5018, 0.5012, 0.0002], ["Si", 0.6691, 0.8373, 0.999], ["Si", 0.5005, 0.0022, 0.0009], ["Si", 0.6649, 0.3336, 0.9989], ["Si", 0.8342, 0.6699, 0.9985], ["Si", 0.8352, 0.1667, 0.0001], ["C", 0.1661, 0.6662, 0.0133], ["C", 0.3324, 0.9988, 0.0138], ["C", 0.1693, 0.1676, 0.0137], ["C", 0.3359, 0.5017, 0.0141], ["C", 0.5016, 0.8351, 0.0134], ["C", 0.5007, 0.3335, 0.0134], ["C", 0.6677, 0.6691, 0.0131], ["C", 0.8358, 0.0013, 0.0136], ["C", 0.6689, 0.1694, 0.0133], ["C", 0.8331, 0.5006, 0.0122], ["C", 0.0, 0.8334, 0.0137], ["C", 0.0012, 0.3333, 0.0139], ["Si", 0.1663, 0.6666, 0.0546], ["Si", 0.3327, 0.9994, 0.0548], ["Si", 0.1671, 0.1667, 0.0549], ["Si", 0.334, 0.5004, 0.055], ["Si", 0.5003, 0.8333, 0.0547], ["Si", 0.5003, 0.3333, 0.0547], ["Si", 0.667, 0.6675, 0.0544], ["Si", 0.8336, 1.0, 0.0547], ["Si", 0.6672, 0.1676, 0.0546], ["Si", 0.8331, 0.5001, 0.0542], ["Si", 0.9997, 0.8331, 0.0546], ["Si", 0.0, 0.3331, 0.0549], ["C", 0.1667, 0.5, 0.0685], ["C", 0.3333, 0.8333, 0.0685], ["C", 0.1667, 1.0, 0.0685], ["C", 0.3333, 0.3333, 0.0685], ["C", 0.5, 0.6667, 0.0685], ["C", 0.5, 0.1667, 0.0685], ["C", 0.6667, 0.5, 0.0685], ["C", 0.8333, 0.8333, 0.0685], ["C", 0.6667, 1.0, 0.0685], ["C", 0.8333, 0.3333, 0.0685], ["C", 0.0, 0.6667, 0.0685], ["C", 0.0, 0.1667, 0.0685], ["Si", 0.1667, 0.5, 0.1097], ["Si", 0.3333, 0.8333, 0.1097], ["Si", 0.1667, 1.0, 0.1097], ["Si", 0.3333, 0.3333, 0.1097], ["Si", 0.5, 0.6667, 0.1097], ["Si", 0.5, 0.1667, 0.1097], ["Si", 0.6667, 0.5, 0.1097], ["Si", 0.8333, 0.8333, 0.1097], ["Si", 0.6667, 1.0, 0.1097], ["Si", 0.8333, 0.3333, 0.1097], ["Si", 0.0, 0.6667, 0.1097], ["Si", 0.0, 0.1667, 0.1097], ["C", 0.1667, 0.6667, 0.1235], ["C", 0.3333, 0.0, 0.1235], ["C", 0.1667, 0.1667, 0.1235], ["C", 0.3333, 0.5, 0.1235], ["C", 0.5, 0.8333, 0.1235], ["C", 0.5, 0.3333, 0.1235], ["C", 0.6667, 0.6667, 0.1235], ["C", 0.8333, 0.0, 0.1235], ["C", 0.6667, 0.1667, 0.1235], ["C", 0.8333, 0.5, 0.1235], ["C", 0.0, 0.8333, 0.1235], ["C", 0.0, 0.3333, 0.1235], ["Si", 0.1667, 0.6667, 0.1646], ["Si", 0.3333, 0.0, 0.1646], ["Si", 0.1667, 0.1667, 0.1646], ["Si", 0.3333, 0.5, 0.1646], ["Si", 0.5, 0.8333, 0.1646], ["Si", 0.5, 0.3333, 0.1646], ["Si", 0.6667, 0.6667, 0.1646], ["Si", 0.8333, 0.0, 0.1646], ["Si", 0.6667, 0.1667, 0.1646], ["Si", 0.8333, 0.5, 0.1646], ["Si", 0.0, 0.8333, 0.1646], ["Si", 0.0, 0.3333, 0.1646], ["C", 1.0, 0.5, 0.1782], ["C", 0.1667, 0.8333, 0.1782], ["C", 0.0, 0.0, 0.1782], ["C", 0.1667, 0.3333, 0.1782], ["C", 0.3333, 0.6667, 0.1782], ["C", 0.3333, 0.1667, 0.1782], ["C", 0.5, 0.5, 0.1782], ["C", 0.6667, 0.8333, 0.1782], ["C", 0.5, 1.0, 0.1782], ["C", 0.6667, 0.3333, 0.1782], ["C", 0.8333, 0.6667, 0.1782], ["C", 0.8333, 0.1667, 0.1782], ["Si", 1.0, 0.5, 0.2194], ["Si", 0.1667, 0.8333, 0.2194], ["Si", 0.0, 0.0, 0.2194], ["Si", 0.1667, 0.3333, 0.2194], ["Si", 0.3333, 0.6667, 0.2194], ["Si", 0.3333, 0.1667, 0.2194], ["Si", 0.5, 0.5, 0.2194], ["Si", 0.6667, 0.8333, 0.2194], ["Si", 0.5, 1.0, 0.2194], ["Si", 0.6667, 0.3333, 0.2194], ["Si", 0.8333, 0.6667, 0.2194], ["Si", 0.8333, 0.1667, 0.2194], ["C", 0.1667, 0.6667, 0.2332], ["C", 0.3333, 0.0, 0.2332], ["C", 0.1667, 0.1667, 0.2332], ["C", 0.3333, 0.5, 0.2332], ["C", 0.5, 0.8333, 0.2332], ["C", 0.5, 0.3333, 0.2332], ["C", 0.6667, 0.6667, 0.2332], ["C", 0.8333, 0.0, 0.2332], ["C", 0.6667, 0.1667, 0.2332], ["C", 0.8333, 0.5, 0.2332], ["C", 0.0, 0.8333, 0.2332], ["C", 0.0, 0.3333, 0.2332], ["H", 0.1667, 0.6667, 0.2565], ["H", 0.3333, 0.0, 0.2565], ["H", 0.1667, 0.1667, 0.2565], ["H", 0.3333, 0.5, 0.2565], ["H", 0.5, 0.8333, 0.2565], ["H", 0.5, 0.3333, 0.2565], ["H", 0.6667, 0.6667, 0.2565], ["H", 0.8333, 0.0, 0.2565], ["H", 0.6667, 0.1667, 0.2565], ["H", 0.8333, 0.5, 0.2565], ["H", 0.0, 0.8333, 0.2565], ["H", 0.0, 0.3333, 0.2565], ["Ga", 0.8379, 0.0713, 0.8386], ["Mg", 0.3164, 0.0985, 0.7124], ["O", 0.6691, 0.9858, 0.9086], ["Mg", 0.4927, 0.6558, 0.6605], ["Mg", 0.4121, 0.7928, 0.7793], ["Mg", 0.6639, 0.6698, 0.9407], ["Ga", 0.1445, 0.5052, 0.7706], ["Ga", 0.0188, 0.016, 0.8941], ["O", 0.6304, 0.2713, 0.7512], ["Ga", 0.176, 0.5014, 0.9483], ["Ga", 0.5887, 0.7385, 0.8328], ["O", 0.3453, 0.3075, 0.8547], ["Ga", 0.648, 0.8378, 0.7159], ["Ga", 0.1523, 0.988, 0.6525], ["Mg", 0.9982, 0.6511, 0.6572], ["O", 0.2361, 0.65, 0.7992], ["O", 0.8677, 0.3463, 0.9], ["O", 0.8846, 0.3536, 0.724], ["O", 0.4196, 0.979, 0.7825], ["O", 0.3388, 0.163, 0.9642], ["O", 0.0169, 0.1167, 0.739], ["Mg", 0.8138, 0.8475, 0.6595], ["Mg", 0.7284, 0.5626, 0.8215], ["Ga", 0.996, 0.1721, 0.6495], ["Ga", 0.3304, 0.8191, 0.6515], ["O", 0.7835, 0.9815, 0.6893], ["O", 0.8855, 0.0236, 0.8045], ["O", 0.6585, 0.8343, 0.6338], ["Ga", 0.8561, 0.0138, 0.9435], ["O", 0.5906, 0.7963, 0.7945], ["Mg", 0.3636, 0.1686, 0.8807], ["O", 0.8402, 0.6758, 0.6335], ["Mg", 0.2718, 0.0366, 0.7837], ["N", 0.6891, 0.6734, 0.8546], ["Mg", 0.1985, 0.1962, 0.9412], ["N", 0.165, 0.8302, 0.6362], ["O", 0.8335, 0.679, 0.9632], ["O", 0.3254, 0.1866, 0.7502], ["Ga", 0.2559, 0.6402, 0.8384], ["O", 0.1781, 0.3425, 0.9653], ["Ga", 0.1773, 0.2288, 0.7607], ["O", 0.0902, 0.8956, 0.7682], ["O", 0.768, 0.8289, 0.7469], ["O", 0.8967, 0.5897, 0.7986], ["O", 0.3957, 0.5847, 0.8389], ["Ga", 0.3808, 0.5268, 0.7251], ["Ga", 0.5318, 0.3723, 0.9394], ["O", 0.2222, 0.0058, 0.85], ["O", 0.5391, 0.1432, 0.8794], ["Mg", 0.6391, 0.9865, 0.6616], ["O", 0.0101, 0.0087, 0.9645], ["Ga", 0.3379, 0.6858, 0.8999], ["N", 0.6739, 0.3307, 0.6332], ["Mg", 0.5119, 0.3554, 0.7618], ["O", 0.1706, 0.3302, 0.6334], ["Ga", 0.5318, 0.0585, 0.7502], ["O", 0.5037, 0.6729, 0.9045], ["O", 0.4048, 0.983, 0.7197], ["Mg", 0.3224, 0.9829, 0.943], ["O", 0.561, 0.5098, 0.733], ["O", 0.6779, 0.1767, 0.6789], ["Mg", 0.478, 0.4899, 0.8835], ["O", 0.2292, 0.2023, 0.8009], ["O", 0.1282, 0.6426, 0.7476], ["Mg", 0.7961, 0.6075, 0.8808], ["O", 0.5112, 0.5008, 0.9644], ["O", 0.0009, 0.4837, 0.9637], ["O", 0.3196, 0.1595, 0.6337], ["N", 0.0095, 0.7025, 0.8939], ["Ga", 0.7264, 0.2804, 0.8694], ["O", 0.3899, 0.866, 0.9187], ["N", 0.4674, 0.7273, 0.7368], ["O", 0.3321, 0.4805, 0.6857], ["Ga", 0.8286, 0.3192, 0.6556], ["Mg", 0.3222, 0.7734, 0.7138], ["O", 0.0157, 0.1556, 0.9192], ["Mg", 0.1676, 0.488, 0.664], ["O", 0.6461, 0.9225, 0.8528], ["Ga", 0.7634, 0.9603, 0.7748], ["O", 0.4588, 0.2474, 0.6844], ["Ga", 0.1683, 0.1427, 0.8387], ["N", 0.3252, 0.7969, 0.866], ["Ga", 0.5206, 0.9593, 0.8794], ["Ga", 0.5196, 0.1702, 0.6546], ["O", 0.9081, 0.6849, 0.7314], ["Ga", 0.8143, 0.2759, 0.7602], ["Mg", 0.3796, 0.4125, 0.8174], ["O", 0.559, 0.4919, 0.7945], ["Mg", 0.9166, 0.4369, 0.8227], ["Mg", 0.99, 0.5604, 0.7148], ["N", 0.7182, 0.0734, 0.7506], ["O", 0.4973, 0.0072, 0.9653], ["Mg", 0.5915, 0.6535, 0.7664], ["O", 0.8352, 0.1656, 0.9638], ["N", 0.4865, 0.9991, 0.6349], ["N", 0.1716, 0.5057, 0.908], ["N", 0.677, 0.8523, 0.961], ["Ga", 0.1755, 0.851, 0.8753], ["O", 0.6522, 0.5158, 0.9122], ["O", 0.0744, 0.498, 0.8522], ["Mg", 0.8253, 0.3228, 0.9427], ["O", 0.9859, 0.294, 0.6762], ["Mg", 0.3592, 0.3382, 0.661], ["O", 0.3791, 0.2994, 0.9137], ["O", 0.9633, 0.3694, 0.7858], ["O", 0.9915, 0.4858, 0.6339], ["O", 0.458, 0.8117, 0.6786], ["Mg", 0.6796, 0.3084, 0.7083], ["Ga", 0.0083, 0.7016, 0.769], ["N", 0.9946, 0.0047, 0.6362], ["N", 0.0091, 0.1163, 0.8611], ["Mg", 0.9963, 0.7934, 0.936], ["Mg", 0.9837, 0.9155, 0.7351], ["O", 0.3323, 0.6627, 0.9647], ["O", 0.1828, 0.9997, 0.9079], ["O", 0.6604, 0.3314, 0.962], ["O", 0.1574, 0.8344, 0.9639], ["N", 0.5142, 0.5009, 0.6365], ["O", 0.8592, 0.862, 0.9131], ["O", 0.8113, 0.2278, 0.8408], ["O", 0.8284, 0.1606, 0.6312], ["O", 0.7683, 0.4507, 0.8518], ["Mg", 0.0349, 0.295, 0.8874], ["Ga", 0.7339, 0.6015, 0.7114], ["Mg", 0.6919, 0.824, 0.8867], ["Mg", 0.892, 0.1668, 0.7139], ["N", 0.261, 0.4306, 0.7578], ["Ga", 0.5487, 0.8965, 0.9416], ["Ga", 0.0281, 0.5402, 0.89], ["O", 0.6741, 0.7052, 0.6879], ["O", 0.3202, 0.6507, 0.633], ["Ga", 0.6793, 0.4979, 0.6508], ["N", 0.7948, 0.5047, 0.6834], ["O", 0.1481, 0.6482, 0.6843], ["O", 0.1308, 0.9907, 0.6916]]}, "definitions": "The barrier for holes is the channel's valence edge less the insulator's, and that for electrons is the insulator's conduction edge less the channel's. By our own rule, the glass's valence edge passes over one filled level for every 20 anions, which in oxides usually puts it 0.2 to 0.7 eV under the highest, and with nitrogen can put it further. Its conduction edge passes over up to as many empty levels that are spread over fewer than ten atoms.", "run_times": ["r²SCAN and HSE06 on the channel's crystal (8 atoms): 8 s on 16 vCPUs (Intel Xeon).", "melt, quench and vibrations of the glass with PET-MAD, 6 runs (128 atoms): 1,529 to 3,275 s each on 4 vCPUs (AMD EPYC, Intel Xeon).", "r²SCAN relaxation of the glass in the DFT code, 6 runs (128 atoms): 129 to 700 s each on 16 vCPUs (AMD EPYC, Intel Xeon).", "levels of the glass in the DFT code, once with HSE06 and twice with dielectric-dependent PBE0, 6 runs (128 atoms): 369 to 1,504 s each on 16 vCPUs (AMD EPYC, Intel Xeon).", "melt and quench of the insulator on the channel with PET-MAD, 10 runs (303 atoms): 773 to 2,758 s each on 16 vCPUs (AMD EPYC, Intel Xeon).", "r²SCAN relaxation of the stack in the DFT code, 10 runs (399 atoms): 201 to 541 s each on 16 vCPUs (AMD EPYC, Intel Xeon)."]}